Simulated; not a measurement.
{"formula": "Na2CeGeTe4", "space_group": "P2/m", "property": "electric field gradients and quadrupole couplings", "method": {"name": "r²SCAN+rVV10", "program": "dft", "known_error": "In our tests on 74 crystals, 83 quadrupole couplings of various elements lay typically 10% from the measured ones, and within 25% four times in five, though small ones can be far off."}, "notes": ["The gradients are for atoms at rest. Vzz is the tensor's principal value of largest size. A coupling is the size of eQVzz/h, for the isotope's tabulated quadrupole moment Q (Stone, IAEA, INDC(NDS)-0833, 2021). A site's number counts its element's sites in the structure's order.", "Spin–orbit coupling is left out, which can move the gradients at and beside Ce and Te. In our tests it moved some heavy elements' by next to nothing, and Bi's in Bi₂Se₃ by over half.", "The remaining notes are on the crystal's structure and ground state.", "r²SCAN leaves the 4f electron of trivalent Ce at the Fermi level, which can make an insulator a metal. A partly filled 4f shell has several states in r²SCAN, and a calculation can end in one that is up to 0.1 eV per atom above the lowest."], "caution": "The crystal's structure or ground state is in some doubt; see the notes after the results.", "structure": {"cell": {"a": 7.656, "b": 4.414, "c": 7.688, "beta": 108.82}, "sites": [["Na", "1a", 0, 0, 0], ["Na", "1e", 0.5, 0.5, 0], ["Ce", "1f", 0, 0.5, 0.5], ["Ge", "1g", 0.5, 0, 0.5], ["Te", "2m", 0.2514, 0, 0.7322], ["Te", "2n", 0.2615, 0.5, 0.2745]], "relaxed_in": "r²SCAN+rVV10", "starting_structure": "a calculated one from the Alexandria database"}, "values": {"sites": {"Na1": {"Vzz_1e21_V_per_m2": -0.154, "asymmetry": 0.64, "Vzz_axis": "at 64° to its shortest bond (to Te)", "isotope": "23Na", "quadrupole_coupling_size_MHz": 0.388, "highest_NQR_line_MHz": 0.207}, "Na2": {"Vzz_1e21_V_per_m2": -0.144, "asymmetry": 0.45, "Vzz_axis": "at 71° to its shortest bond (to Te)", "isotope": "23Na", "quadrupole_coupling_size_MHz": 0.363, "highest_NQR_line_MHz": 0.188}, "Ce": {"Vzz_1e21_V_per_m2": null}, "Ge": {"Vzz_1e21_V_per_m2": 2.24, "asymmetry": 0.27, "isotope": "73Ge", "quadrupole_coupling_size_MHz": 10.6, "highest_NQR_line_MHz": 1.76}, "Te1": {"Vzz_1e21_V_per_m2": 14.1, "asymmetry": 0.01}, "Te2": {"Vzz_1e21_V_per_m2": -17.3, "asymmetry": 0.19}}}, "ground_state": {"method": "r²SCAN+rVV10", "program": "dft", "energy_above_hull_meV_per_atom": 83, "magnetic_order": "none"}, "notes_on_the_results": {"notes": ["In 10²¹ V/m², Vzz comes out as −6.46 (asymmetry 0.57) at Ce. That isn't given as a value, since the f shell may be partly filled, and this calculation can't be relied on for which of its orbitals are filled.", "The remaining notes are on the crystal's structure and ground state.", "In r²SCAN+rVV10, a gap as narrow as this crystal's is often half the real one, or less.", "Its Ce comes out tetravalent, with no moment, which is doubtful in a compound without N, O, F or Cl: in our tests Ce was trivalent in all 30 such compounds that had a gap and a measured structure, though most of their formulas ask for that. So the real crystal, if it exists, may have moments on Ce, and then a narrower gap or none, whatever the method's usual error."]}, "run_times": {"this_property": ["r²SCAN+rVV10 single point with electric field gradients (8 atoms, 144 k-points): 83 s on 4 vCPUs (Intel Xeon)."]}}